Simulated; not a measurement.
{"formula": "Rb4NpPu3O12", "space_group": "Immm", "property": "band gap", "method": {"name": "HSE06, without phonons or spin–orbit coupling", "program": "dft", "known_error": "We have no test on such magnets, and in our tests on four magnetic dioxides of actinides HSE06 missed the measured gap by 0.3 eV on average."}, "notes": ["Spin–orbit coupling, which is left out, splits a partly filled f shell, and may change this gap markedly.", "The remaining notes are on the crystal's structure and ground state.", "A partly filled 5f shell has several states in r²SCAN, and a calculation can end in one that is up to 0.1 eV per atom above the lowest, with another gap and another ranking of the magnetic orders. An order of the 5f electrons can distort a crystal far more here than it really does: in our tests it strained a cubic one by 3.5%.", "The ground state's moments on neptunium and plutonium are the spins alone, without the orbital moments that spin–orbit coupling brings. The real moments on neptunium and plutonium, and their order, may be quite different, or they may vanish.", "r²SCAN puts the filled 5f levels of neptunium and plutonium too high and the empty ones too low, so the real gap may be much wider than r²SCAN's, as it was by 1.5 to 2 eV in our tests of three dioxides.", "r²SCAN can choose the wrong magnetic order, or give one to a crystal that really has none."], "caution": "The crystal's structure or ground state is in some doubt; see the notes after the results.", "structure": {"cell": {"a": 8.632, "b": 8.663, "c": 8.663}, "sites": [["Rb", "8k", 0.25, 0.25, 0.25], ["Np", "2a", 0, 0, 0], ["Pu", "2b", 0, 0.5, 0.5], ["Pu", "2c", 0.5, 0.5, 0], ["Pu", "2d", 0.5, 0, 0.5], ["O", "4e", 0.2522, 0, 0], ["O", "4f", 0.2442, 0.5, 0], ["O", "4g", 0, 0.238, 0], ["O", "4h", 0, 0.2262, 0.5], ["O", "4i", 0, 0, 0.2315], ["O", "4j", 0.5, 0, 0.2308]], "relaxed_in": "r²SCAN", "starting_structure": "a calculated one from the Alexandria database"}, "values": {"band_gap_eV": 2.47, "gap_type": null, "least_direct_gap_eV": null, "band_gap_with_spin_orbit_eV": null}, "ground_state": {"method": "r²SCAN", "program": "dft", "energy_above_hull_meV_per_atom": 49, "band_gap_eV": 0.74, "band_gap_with_spin_orbit_eV": 0.63, "magnetic_order": "antiferromagnetic"}, "notes_on_the_results": {"notes": ["Whether the gap is direct is left open, since the calculated cell, of 40 atoms, is nearly 8 copies of a smaller one, whose bands it folds together.", "HSE06 with spin–orbit coupling isn't set up here for magnets. The change that the coupling makes in r²SCAN would leave a gap of 2.37 eV, but what it does to this partly filled shell there needn't hold in HSE06.", "The remaining notes are on the crystal's structure and ground state.", "The crystal's relaxation began in space group Im-3m with 20 atoms in the primitive cell, and didn't keep that symmetry.", "The ground state's band edges weren't searched for again with spin–orbit coupling, so its gap with that may be too wide."]}, "run_times": {"this_property": ["HSE06 single point with band energies, 2 runs (40 atoms, 3×3×3 k-mesh, bands at 7 k-points, spin-polarised): 21 to 22 min each on 32 vCPUs (Intel Xeon).", "PBEsol+U single point, 2 runs (40 atoms, 4 k-points, spin-polarised): 68 to 76 s each on 4 vCPUs (Intel Xeon).", "PBEsol+U search for the lowest filling of the orbitals (40 atoms, 4 k-points, spin-polarised, light settings): 13 min on 4 vCPUs (Intel Xeon).", "Together these used 24 vCPU-hours."]}}